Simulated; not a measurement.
{"formula": "MnGeO", "space_group": "Imm2", "property": "lattice thermal conductivity", "of": {"temperature_K": 300}, "method": {"name": "the phonons' Boltzmann equation with three-phonon, four-phonon and isotope scattering but none by electrons or spins, and wave-like tunnelling between branches, on forces from r²SCAN", "program": "The DFT code, phono3py 4.13 and FourPhonon 1.3, with our own scripts for the force constants", "known_error": "In our test on six metals, against the lattice's part in published calculations that have the electrons' scattering, three came within 15% and three were about 2 to 4 times too high, and four carbides and nitrides that we checked for their high values were 4 to 9 times too high."}, "notes": ["The crystal is taken as perfectly ordered, and any mixing of its elements on one kind of site, as in a solid solution, would usually lower the conductivity, and greatly if their masses differ widely.", "The conductivity is a mean over directions, for the perfect lattice as it is at 0 K, whether or not that survives to this temperature.", "The force constants were fitted to the forces in 118 randomly displaced supercells, without the long-range forces of Born charges, which need a gap.", "In r²SCAN the crystal has no gap, or one of under 0.1 eV. Heat that electrons carry, which is most of a good metal's, is left out, and so is their scattering of phonons. In our test, InAs, InSb and black phosphorus, whose calculated gaps are under 0.1 eV, came within 13% of their measured conductivities. Cu, TiC and θ-TaN came within 15% of the lattice's part in published calculations that have that scattering, but W was 4 times as high. Al was about 2 to 3.5 times as high as published even without it. TiN, HfN, TaC and NbC, which were checked for their high values, were 4 to 9 times as high as published lattice parts.", "The strongest bonds set the cubic forces' share, which says little of a loosely held atom.", "The carriers' medians are weighted by the heat that each mode carries, and that of the free path needn't be the product of the other two. These medians follow whichever modes still carry the heat, so more scattering can raise them.", "The carriers' speed along a direction is only its part that way, and the figures that name no direction are of the mean.", "Branches are counted from the lowest at each wavevector.", "The phonons' mesh has 1,950 wavevectors, and a listed mode's share of the heat is that of all its equivalent wavevectors together. The modes nearest Γ also stand for the longer waves that the mesh misses, so their shares, and those of the lowest frequencies, depend on the mesh.", "Tunnelling between branches is in the conductivity, and is left out of the shares of the heat and of the medians.", "An element's sites are numbered in the order in which the structure lists them.", "The heat capacity and the diffusivity too are the vibrations' alone.", "The supercells' electrons are smeared by 0.2 eV, which weakens any anomaly that comes from the Fermi surface.", "Wavevectors q are in the reciprocal axes of the conventional cell.", "The remaining notes are on the crystal's structure and ground state.", "Without a U, r²SCAN can turn an insulating oxide or halide with moments into a metal.", "r²SCAN can give a metal moments that are too large, or that the real one lacks, and can choose the wrong order.", "r²SCAN's large moments on Mn made several metals' volumes over 5% too large in our tests."], "caution": "Some of these results are doubtful; see the notes after them.", "structure": {"cell": {"a": 3.402, "b": 4.097, "c": 12.266}, "sites": [["Mn", "2a", 0, 0, 0], ["Mn", "2a", 0, 0, 0.3804], ["Ge", "2b", 0, 0.5, 0.1645], ["Ge", "2b", 0, 0.5, 0.6997], ["O", "2b", 0, 0.5, 0.0008], ["O", "2b", 0, 0.5, 0.4076]], "relaxed_in": "r²SCAN", "starting_structure": "a calculated one from the Alexandria database"}, "values": {"conductivity_W_per_m_K": 2.6, "conductivity_by_axis_W_per_m_K": {"a": 2.2, "b": 4.3, "c": 1.1}, "isotopically_pure_conductivity_W_per_m_K": 2.6, "conductivity_in_100_nm_grains_W_per_m_K": 2.2, "conductivity_by_axis_within_one_100_nm_grain_W_per_m_K": {"a": 2.0, "b": 3.9, "c": 0.78}, "frequency_below_which_heat_is_carried_in_100_nm_grains_cm-1": {"50%": 71, "90%": 229}, "percent_of_heat_by_the_lowest_three_branches_in_100_nm_grains": 63, "lattice_thermal_diffusivity_mm2_per_s": 0.98, "isochoric_heat_capacity_MJ_per_m3_K": 2.62, "heat_carriers": {"median_free_path_nm": 5.7, "median_speed_km_per_s": 2.4, "median_lifetime_ps": 2.4, "percent_of_heat_capacity_that_carries_half_the_heat": 2.7}, "heat_carriers_along_the_best_direction": {"median_speed_km_per_s": 2.1, "median_lifetime_ps": 1.8, "percent_of_heat_capacity_that_carries_half_the_heat": 3.7}, "heat_carriers_along_the_worst_direction": {"median_speed_km_per_s": 1.9, "median_lifetime_ps": 10, "percent_of_heat_capacity_that_carries_half_the_heat": 0.11}, "frequency_below_which_heat_is_carried_cm-1": {"50%": 62, "90%": 217}, "percent_of_heat_by_frequency_cm-1": {"0 to 50": 36, "50 to 100": 38, "100 to 150": 11, "150 to 200": 3, "200 to 250": 6, "250 to 300": 1, "over 300": 5}, "percent_of_heat_by_branch": {"1": 22, "2": 26, "3": 21, "4": 8, "5": 4, "6": 2, "7 to 18": 17}, "modes_that_carry_the_most_heat": [{"branch": 2, "at": "q = (0, 0, 1/5)", "equivalent_wavevectors": 2, "frequency_cm-1": 14, "speed_km_per_s": 2.5, "lifetime_ps": 160, "percent_of_heat": 3.5}, {"branch": 3, "at": "q = (1/15, 0, 0)", "equivalent_wavevectors": 2, "frequency_cm-1": 31, "speed_km_per_s": 4.6, "lifetime_ps": 26, "percent_of_heat": 2.6}, {"branch": 3, "at": "q = (0, 1/13, 1/5)", "equivalent_wavevectors": 4, "frequency_cm-1": 43, "speed_km_per_s": 5.1, "lifetime_ps": 12, "percent_of_heat": 2.2}, {"branch": 1, "at": "q = (0, 1/13, 0)", "equivalent_wavevectors": 2, "frequency_cm-1": 16, "speed_km_per_s": 2.7, "lifetime_ps": 65, "percent_of_heat": 2.1}, {"branch": 3, "at": "q = (1/15, 1/13, 1/5)", "equivalent_wavevectors": 8, "frequency_cm-1": 56, "speed_km_per_s": 5.1, "lifetime_ps": 5.8, "percent_of_heat": 1.9}, {"branch": 3, "at": "q = (1/15, 1/13, 0)", "equivalent_wavevectors": 4, "frequency_cm-1": 54, "speed_km_per_s": 5.6, "lifetime_ps": 7.3, "percent_of_heat": 1.7}, {"branch": 3, "at": "q = (0, 1/13, 0)", "equivalent_wavevectors": 2, "frequency_cm-1": 38, "speed_km_per_s": 5.6, "lifetime_ps": 12, "percent_of_heat": 1.6}, {"branch": 3, "at": "q = (0, 0, 1/5)", "equivalent_wavevectors": 2, "frequency_cm-1": 21, "speed_km_per_s": 3.8, "lifetime_ps": 23, "percent_of_heat": 1.1}], "heat_capacity_weighted_anharmonic_linewidth_percent_of_frequency": 5.8, "cubic_forces_at_classical_thermal_displacements_percent_of_harmonic": 26, "four_phonon_percent_of_heat_carrying_phonons_scattering": 11, "tunnelling_percent_of_conductivity": 12}, "ground_state": {"method": "r²SCAN", "program": "dft", "energy_above_hull_meV_per_atom": 281, "magnetic_order": "antiferromagnetic"}, "notes_on_the_results": {"notes": ["The forces are those of the antiferromagnetic state that was calculated, at 0 K. Its spins then have less symmetry than the crystal, so the fit averages the force constants over their domains, and misses the harmonic forces by 5.9%. Heat that the spins carry is left out, and so is their scattering of phonons. That scattering would lower the lattice's part, above all where the spins are disordered.", "The conductivity would be 11% higher without four-phonon scattering, and 1% lower in the relaxation-time approximation.", "Our own correction for the longest sound waves, which phono3py's mesh samples poorly, gives 8% of the conductivity.", "The grains' walls are taken to scatter every phonon. The conductivity in grains includes 0.31 W/(m K) of tunnelling, which was calculated again with the walls' scattering added to the modes' widths. The values by axis within one grain include tunnelling.", "Tunnelling isn't calculated again for the mean values without four-phonon scattering and with one isotope of each element, but is held at 0.31 W/(m K).", "By the fitted force constants, the lowest optical mode at Γ is 68 cm⁻¹, moving the atoms mostly along a, with 52% of its kinetic energy on Ge (43% on Ge1) and 42% on Mn (25% on Mn1 and 18% on Mn2); and the lowest mode of the waves that double the cell, at the zone-boundary point q = (0, 0, 1), is 35 cm⁻¹, moving the atoms mostly along a, with 48% of its kinetic energy on Ge (26% on Ge1 and 22% on Ge2) and 45% on Mn (24% on Mn1 and 21% on Mn2). Under 40 cm⁻¹ the fit can be off by tens of cm⁻¹, and can hide a weak instability. A mode can be low because its atoms are heavy, so these shares needn't show which atom is held most loosely.", "At 300 K its phonons are strongly damped. Heat then also shifts their frequencies, which is left out, and can change the value by a third or more.", "A separate calculation of its harmonic spectrum, by frozen waves, found no imaginary mode at its own wavevectors.", "The remaining notes are on the crystal's structure and ground state.", "In its magnetic order, a distortion strains the crystal by up to 1.0% and shifts atoms by up to 0.06 Å, which is averaged out in the structure that is given."]}, "run_times": {"this_property": ["Drawing of randomly displaced supercells: 1 s on 4 vCPUs (AMD EPYC).", "r²SCAN single point, 122 runs (spin-polarised): from 25 s (36 atoms, 32 k-points) to 2.0 min (60 atoms, 50 k-points) on 16 vCPUs (AMD EPYC), summing to 2.0 h.", "phono3py and FourPhonon, phonon Boltzmann transport with three-phonon scattering and randomly sampled four-phonon processes, after a fit of force constants to given forces (6 atoms, 1,950 three-phonon q-points): 3.6 min on 16 vCPUs (AMD EPYC).", "Together these used 33 vCPU-hours."]}}